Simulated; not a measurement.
{"formula": "Nb3Co3Ir2", "space_group": "Pmmm", "property": "a calculation that gave no result", "of": {"calculation": "magnetocrystalline anisotropy", "settings": {"functional": "r2SCAN", "self-consistent": false}}, "method": {"name": "magnetocrystalline anisotropy, for the crystal as relaxed in r²SCAN", "program": "dft"}, "notes": ["The remaining notes are on the crystal's structure and ground state.", "r²SCAN puts the magnetic metals Cr, Fe and Co too low in energy beside many of their compounds, so one that has been made can seem unstable, most of all where that element is among its competing phases.", "r²SCAN can give a metal moments that are too large, or that the real one lacks, and can choose the wrong order."], "caution": "The crystal's structure or ground state is in some doubt; see the notes after the results.", "structure": {"cell": {"a": 3.739, "b": 3.839, "c": 7.891}, "sites": [["Nb", "1a", 0, 0, 0], ["Nb", "2r", 0, 0.5, 0.2747], ["Co", "1c", 0, 0, 0.5], ["Co", "1f", 0.5, 0.5, 0], ["Co", "1h", 0.5, 0.5, 0.5], ["Ir", "2s", 0.5, 0, 0.267]], "relaxed_in": "r²SCAN", "starting_structure": "a calculated one from the Alexandria database"}, "ground_state": {"method": "r²SCAN", "program": "dft", "energy_above_hull_meV_per_atom": 81, "magnetic_order": "antiferromagnetic"}, "notes_on_the_results": {"notes": ["The anisotropy is not settled, since the spins' response to spin–orbit coupling comes out unstable. An unstable response may be the method's fault, or the calculated collinear order may be no minimum.", "The remaining notes are on the crystal's structure and ground state.", "In its magnetic order, a distortion strains the crystal by up to 0.3%, which is averaged out in the structure that is given."]}, "run_times": {"this_calculation": ["r²SCAN single point with force-theorem magnetic anisotropy, stopped by an error, 3 runs (16 atoms, 180 k-points, spin-polarised): 2.0 to 2.6 min each on 16 vCPUs, summing to 6.8 min."]}}